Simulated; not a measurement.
{"series": "Responses to fields and strains: ZrO2 with 4 X on cation sites, in a cell of 32 formula units, as a (111) film at +2% strain", "what_changes": "the element X", "about": "These values are gathered from the members' own records, and the series may have further members that aren't given here. A pair of members is compared in the methods that have both. The methods disagree on it if two put it in opposite orders, each by more than any stated margin, and it's otherwise too close to tell if one is within that margin. Signs are counted likewise. A percentage is null where the mean size is within the margin. Agreement between methods doesn't show that they're right.", "quantities": [{"quantity": "the polar phase's static permittivity normal to the film", "methods_and_checks": ["DFT, for one domain at 0 K, from structures that the learned potential PET-MAD proposed. Each functional has its own relaxations. Against measurements, the static permittivity of stress-free cells in r²SCAN+rVV10 had errors of −31 to +145% (8 values) in HfO2 and its alloys and −11 to +27% (6 values) in ZrO2 and its alloys."], "members": [{"member": "Ce", "r²SCAN+rVV10": 29.6, "r²SCAN": 30.8, "PBEsol": 31.2, "LDA": 29.3}, {"member": "Ti", "note": "In r²SCAN+rVV10 and r²SCAN the polar cell lies 25 to 31% of the way from the pure phase to the tetragonal phase, so its piezoelectric constants can be far from an undistorted one's.", "r²SCAN+rVV10": 37.7, "r²SCAN": 40.5, "PBEsol": 40.3, "LDA": 33.7}], "agreement": {"margin": 0.3, "all methods": {"on_each_member's_sign": {"agree": 2, "disagree": 0}, "on_each_pair's_order": {"agree": 1, "disagree": 0}}, "r²SCAN against r²SCAN+rVV10": {"on_each_member's_sign": {"agree": 2, "disagree": 0}, "on_each_pair's_order": {"agree": 1, "disagree": 0}, "mean_difference": 2.0, "mean_absolute_difference_as_percent_of_the_mean_size": 5.9, "mean_absolute_difference_in_changes_between_members_as_percent_of_their_mean_size": 19.8}, "PBEsol against r²SCAN+rVV10": {"on_each_member's_sign": {"agree": 2, "disagree": 0}, "on_each_pair's_order": {"agree": 1, "disagree": 0}, "mean_difference": 2.1, "mean_absolute_difference_as_percent_of_the_mean_size": 6.2, "mean_absolute_difference_in_changes_between_members_as_percent_of_their_mean_size": 12.3}, "LDA against r²SCAN+rVV10": {"on_each_member's_sign": {"agree": 2, "disagree": 0}, "on_each_pair's_order": {"agree": 1, "disagree": 0}, "mean_difference": -2.15, "mean_absolute_difference_as_percent_of_the_mean_size": 6.4, "mean_absolute_difference_in_changes_between_members_as_percent_of_their_mean_size": 45.7}}}, {"quantity": "the polar phase's e33, in C/m²", "methods_and_checks": ["DFT, for one domain at 0 K, from structures that the learned potential PET-MAD proposed. Each functional has its own relaxations. Signs are for an axis along the polarisation, as counted from the fluorite structure. This quantity wasn't checked against measurements in HfO2 or ZrO2."], "members": [{"member": "Ce", "r²SCAN+rVV10": -1.65, "r²SCAN": -1.6, "PBEsol": -1.48, "LDA": -1.49}, {"member": "Ti", "note": "In r²SCAN+rVV10 and r²SCAN the polar cell lies 25 to 31% of the way from the pure phase to the tetragonal phase, so its piezoelectric constants can be far from an undistorted one's.", "r²SCAN+rVV10": -2.94, "r²SCAN": -2.8, "PBEsol": -3.12, "LDA": -3.1}], "agreement": {"margin": 0.015, "all methods": {"on_each_member's_sign": {"agree": 2, "disagree": 0}, "on_each_pair's_order": {"agree": 1, "disagree": 0}}, "r²SCAN against r²SCAN+rVV10": {"on_each_member's_sign": {"agree": 2, "disagree": 0}, "on_each_pair's_order": {"agree": 1, "disagree": 0}, "mean_difference": 0.095, "mean_absolute_difference_as_percent_of_the_mean_size": 4.1, "mean_absolute_difference_in_changes_between_members_as_percent_of_their_mean_size": 7.0}, "PBEsol against r²SCAN+rVV10": {"on_each_member's_sign": {"agree": 2, "disagree": 0}, "on_each_pair's_order": {"agree": 1, "disagree": 0}, "mean_difference": -0.005, "mean_absolute_difference_as_percent_of_the_mean_size": 7.6, "mean_absolute_difference_in_changes_between_members_as_percent_of_their_mean_size": 27.1}, "LDA against r²SCAN+rVV10": {"on_each_member's_sign": {"agree": 2, "disagree": 0}, "on_each_pair's_order": {"agree": 1, "disagree": 0}, "mean_difference": 0.0, "mean_absolute_difference_as_percent_of_the_mean_size": 7.0, "mean_absolute_difference_in_changes_between_members_as_percent_of_their_mean_size": 24.8}}}, {"quantity": "the polar phase's d33 with its plane clamped, in pm/V", "methods_and_checks": ["DFT, for one domain at 0 K, from structures that the learned potential PET-MAD proposed. Each functional has its own relaxations. Signs are for an axis along the polarisation, as counted from the fluorite structure. This quantity wasn't checked against measurements in HfO2 or ZrO2."], "members": [{"member": "Ce", "r²SCAN+rVV10": -0.86, "r²SCAN": -1.03, "PBEsol": -0.29, "LDA": 0.42}, {"member": "Ti", "note": "In r²SCAN+rVV10 and r²SCAN the polar cell lies 25 to 31% of the way from the pure phase to the tetragonal phase, so its piezoelectric constants can be far from an undistorted one's.", "r²SCAN+rVV10": -2.25, "r²SCAN": -2.07, "PBEsol": -1.92, "LDA": -1.72}], "agreement": {"margin": 0.05, "all methods": {"on_each_member's_sign": {"agree": 1, "disagree": 1}, "on_each_pair's_order": {"agree": 1, "disagree": 0}}, "r²SCAN against r²SCAN+rVV10": {"on_each_member's_sign": {"agree": 2, "disagree": 0}, "on_each_pair's_order": {"agree": 1, "disagree": 0}, "mean_difference": 0.005, "mean_absolute_difference_as_percent_of_the_mean_size": 11.3, "mean_absolute_difference_in_changes_between_members_as_percent_of_their_mean_size": 25.2}, "PBEsol against r²SCAN+rVV10": {"on_each_member's_sign": {"agree": 2, "disagree": 0}, "on_each_pair's_order": {"agree": 1, "disagree": 0}, "mean_difference": 0.45, "mean_absolute_difference_as_percent_of_the_mean_size": 28.9, "mean_absolute_difference_in_changes_between_members_as_percent_of_their_mean_size": 17.3}, "LDA against r²SCAN+rVV10": {"on_each_member's_sign": {"agree": 1, "disagree": 1}, "on_each_pair's_order": {"agree": 1, "disagree": 0}, "mean_difference": 0.905, "mean_absolute_difference_as_percent_of_the_mean_size": 58.2, "mean_absolute_difference_in_changes_between_members_as_percent_of_their_mean_size": 54.0}}}, {"quantity": "the tetragonal phase's static permittivity normal to the film, with its fourfold axis at about 55° to the film's normal", "methods_and_checks": ["DFT, for one domain at 0 K, from structures that the learned potential PET-MAD proposed. Each functional has its own relaxations. Against measurements, the static permittivity of stress-free cells in r²SCAN+rVV10 had errors of −31 to +145% (8 values) in HfO2 and its alloys and −11 to +27% (6 values) in ZrO2 and its alloys."], "members": [{"member": "Ce", "note": "In r²SCAN+rVV10, r²SCAN and PBEsol the tetragonal cell has distorted with the cell's own period, and only 36 to 61% of the Hf and Zr that could have eight bonds keep them. That can halve its permittivity. The other methods are in a less distorted form.", "r²SCAN+rVV10": 32.2, "r²SCAN": 32.9, "PBEsol": 31.6, "LDA": 30.5}, {"member": "Ti", "note": "In every method the tetragonal cell has distorted with the cell's own period, and only 21 to 57% of the Hf and Zr that could have eight bonds keep them. That can halve its permittivity.", "r²SCAN+rVV10": 34.2, "r²SCAN": 34.2, "PBEsol": 35.6, "LDA": 38.3}], "agreement": {"margin": 0.3, "all methods": {"on_each_member's_sign": {"agree": 2, "disagree": 0}, "on_each_pair's_order": {"agree": 1, "disagree": 0}}, "r²SCAN against r²SCAN+rVV10": {"on_each_member's_sign": {"agree": 2, "disagree": 0}, "on_each_pair's_order": {"agree": 1, "disagree": 0}, "mean_difference": 0.35, "mean_absolute_difference_as_percent_of_the_mean_size": 1.1, "mean_absolute_difference_in_changes_between_members_as_percent_of_their_mean_size": 35.0}, "PBEsol against r²SCAN+rVV10": {"on_each_member's_sign": {"agree": 2, "disagree": 0}, "on_each_pair's_order": {"agree": 1, "disagree": 0}, "mean_difference": 0.4, "mean_absolute_difference_as_percent_of_the_mean_size": 3.0, "mean_absolute_difference_in_changes_between_members_as_percent_of_their_mean_size": 100.0}, "LDA against r²SCAN+rVV10": {"on_each_member's_sign": {"agree": 2, "disagree": 0}, "on_each_pair's_order": {"agree": 1, "disagree": 0}, "mean_difference": 1.2, "mean_absolute_difference_as_percent_of_the_mean_size": 8.7, "mean_absolute_difference_in_changes_between_members_as_percent_of_their_mean_size": 290.0}}}, {"quantity": "the monoclinic phase's static permittivity normal to the film, with its long axis (when stress-free) at about 55° to the film's normal, its twofold axis at about 55° to the film's normal and the normal within its obtuse angle", "methods_and_checks": ["DFT, for one domain at 0 K, from structures that the learned potential PET-MAD proposed. Each functional has its own relaxations. Against measurements, the static permittivity of stress-free cells in r²SCAN+rVV10 had errors of −31 to +145% (8 values) in HfO2 and its alloys and −11 to +27% (6 values) in ZrO2 and its alloys."], "members": [{"member": "Ce", "r²SCAN+rVV10": 24.4, "r²SCAN": 24.8, "PBEsol": 25.1, "LDA": 23.6}, {"member": "Ti", "r²SCAN+rVV10": 26.4, "r²SCAN": 26.9, "PBEsol": 26.8, "LDA": 24.7}], "agreement": {"margin": 0.2, "all methods": {"on_each_member's_sign": {"agree": 2, "disagree": 0}, "on_each_pair's_order": {"agree": 1, "disagree": 0}}, "r²SCAN against r²SCAN+rVV10": {"on_each_member's_sign": {"agree": 2, "disagree": 0}, "on_each_pair's_order": {"agree": 1, "disagree": 0}, "mean_difference": 0.45, "mean_absolute_difference_as_percent_of_the_mean_size": 1.8, "mean_absolute_difference_in_changes_between_members_as_percent_of_their_mean_size": 5.0}, "PBEsol against r²SCAN+rVV10": {"on_each_member's_sign": {"agree": 2, "disagree": 0}, "on_each_pair's_order": {"agree": 1, "disagree": 0}, "mean_difference": 0.55, "mean_absolute_difference_as_percent_of_the_mean_size": 2.2, "mean_absolute_difference_in_changes_between_members_as_percent_of_their_mean_size": 15.0}, "LDA against r²SCAN+rVV10": {"on_each_member's_sign": {"agree": 2, "disagree": 0}, "on_each_pair's_order": {"agree": 1, "disagree": 0}, "mean_difference": -1.25, "mean_absolute_difference_as_percent_of_the_mean_size": 4.9, "mean_absolute_difference_in_changes_between_members_as_percent_of_their_mean_size": 45.0}}}]}